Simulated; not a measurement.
{"formula": "Na3PtSb2", "space_group": "Immm", "property": "electric field gradients and quadrupole couplings", "method": {"name": "r²SCAN+rVV10", "program": "dft", "known_error": "These runs use's own PAW data, which differ from the ground state's."}, "notes": ["The gradients are for atoms at rest. Vzz is the tensor's principal value of largest size. A coupling is the size of eQVzz/h, for the isotope's tabulated quadrupole moment Q (Stone, IAEA, INDC(NDS)-0833, 2021). A site's number counts its element's sites in the structure's order.", "Spin–orbit coupling is left out, which can move the gradients at and beside Pt and Sb. In our tests it moved some heavy elements' by next to nothing, and Bi's in Bi₂Se₃ by over half.", "We haven't compared a gradient at Pt with measurement, so the known error doesn't cover it."], "values": {"sites": {"Na1": {"Vzz_1e21_V_per_m2": -1.37, "asymmetry": 0.37, "isotope": "23Na", "quadrupole_coupling_size_MHz": 3.45, "highest_NQR_line_MHz": 1.77}, "Na2": {"Vzz_1e21_V_per_m2": 0.23, "asymmetry": 0.5, "isotope": "23Na", "quadrupole_coupling_size_MHz": 0.59, "highest_NQR_line_MHz": 0.307}, "Pt": {"Vzz_1e21_V_per_m2": -22.7, "asymmetry": 0.48, "Vzz_axis": "along c"}, "Sb": {"Vzz_1e21_V_per_m2": 31.7, "asymmetry": 0.35, "isotope": "121Sb", "quadrupole_coupling_size_MHz": 416, "highest_NQR_line_MHz": 122}}}, "structure": {"cell": {"a": 3.627, "b": 5.05, "c": 16.244}, "sites": [["Na", "2a", 0, 0, 0], ["Na", "4j", 0.5, 0, 0.1816], ["Pt", "2c", 0.5, 0.5, 0], ["Sb", "4j", 0.5, 0, 0.3792]], "relaxed_in": "r²SCAN+rVV10", "starting_structure": "a calculated one from the Alexandria database"}, "ground_state": {"method": "r²SCAN+rVV10", "program": "dft", "energy_above_hull_meV_per_atom": 31, "magnetic_order": "none"}, "notes_on_the_results": {"notes": ["By Löwdin's projections in the DFT code, Pt's d orbitals hold 9.19 electrons, and dxy + dx²−y² − (dxz + dyz)/2 − dz² is +0.22, with z along the axis of Vzz. These counts move charge from anions to cations, so they compare only between sites with like neighbours, and to about 0.03 electron. A positive imbalance makes Vzz more positive, but uneven p orbitals, which aren't counted, often outweigh it.", "The gradient at Pt is what is left of large parts that cancel.", "At Na1, Na2 and Sb, a coarser mesh of k-points may change the gradient by up to a quarter, or by 0.04 × 10²¹ V/m² where it is small."]}, "run_times": {"this_property": ["r²SCAN+rVV10 single point with electric field gradients (6 atoms, 3,072 k-points): 2.7 min on 4 vCPUs (Intel Xeon).", "r²SCAN+rVV10 single point with electric field gradients on a coarser k-mesh as a check (6 atoms, 1,280 k-points): 32 s on 4 vCPUs (Intel Xeon).", "r²SCAN+rVV10 single point (6 atoms, 560 k-points): 37 s on 4 vCPUs (Intel Xeon).", "Together these used 15 vCPU-minutes."]}}